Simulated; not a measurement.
{"formula": "RhPd3In4", "space_group": "P4/mmm", "property": "plasma frequency and Fermi velocity", "method": {"name": "r²SCAN", "program": "The DFT code and BoltzTraP2 26.3.1", "known_error": "In our tests on 28 metals, its plasma frequencies missed the measured ones by 13% in the median and were mostly too high, most of all in the magnets Fe and FeSn, at 1.7 and 2.6 times the measured."}, "notes": ["BoltzTraP2 interpolated the bands from 1305 irreducible k-points. The sums over the Fermi surface are at 300 K, without spin–orbit coupling. The plasma frequency is Drude's, unscreened. All electrons are taken to have one mean free path λ, which isn't calculated. Correlations that make electrons heavier are left out.", "These are the figures of the magnetic order that is given, and can change much with that order."], "caution": "The crystal's structure or ground state is in some doubt; see the notes after the results.", "values": {"plasma_frequency_eV": 6.09, "rms_fermi_velocity_1e5_m_per_s": 8.1, "resistivity_times_mean_free_path_1e-16_ohm_m2": 11.5, "lowest_plasma_frequency_eV": 5.94, "highest_plasma_frequency_eV": 6.16, "resistivity_times_mean_free_path_along_best_axis_1e-16_ohm_m2": 10.9, "resistivity_times_mean_free_path_along_worst_axis_1e-16_ohm_m2": 12.9}, "structure": {"cell": {"a": 3.215, "c": 13.306}, "sites": [["Rh", "1a", 0, 0, 0], ["Pd", "1b", 0, 0, 0.5], ["Pd", "2g", 0, 0, 0.2467], ["In", "2h", 0.5, 0.5, 0.1214], ["In", "2h", 0.5, 0.5, 0.3739]], "relaxed_in": "r²SCAN", "starting_structure": "a calculated one from the Alexandria database"}, "ground_state": {"method": "r²SCAN", "program": "dft", "energy_above_hull_meV_per_atom": 13, "magnetic_order": "antiferromagnetic", "kind_of_order_is_decided_in_this_method": false}, "notes_on_the_results": {"notes": ["The plasma frequency is 6.16 eV in the ab plane and 5.94 along c, with a root mean square of 6.09. On their own k-mesh, these sums have 0.37 states per eV and atom at the Fermi level.", "The resistivity times λ is 10.9 × 10⁻¹⁶ Ω m² in the ab plane and 12.9 along c, with a harmonic mean of 11.5.", "The remaining notes are on the crystal's structure and ground state.", "The magnetic order is undecided, since the lowest states are too close to rank with confidence. DFT often gives a metal weak moments that the real one lacks, so this one's may not be real."]}, "run_times": {"this_property": ["r²SCAN single point with band energies, 13 runs (16 atoms, 338 k-points, spin-polarised): from 25 s (bands at 45 k-points) to 96 s (bands at 326 k-points) on 16 vCPUs (AMD EPYC), summing to 16 min.", "BoltzTraP2, band interpolation and Boltzmann transport, 5 runs (16 atoms): from 14 s (22 bands, 45 irreducible k-points) to 31 s (26 bands, 1,305 irreducible k-points) on 4 vCPUs (Intel Xeon), summing to 2.0 min.", "Together these used 4.4 vCPU-hours."]}}